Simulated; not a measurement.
{"formula": "Ca2SiO4", "space_group": "Pnma", "property": "core-level shift in X-ray photoemission", "of": {"line": "O 1s", "reference": "IrO₂, in space group 136"}, "method": {"name": "r²SCAN without spin–orbit coupling, with a core electron taken out of one atom in a supercell of 56 atoms, and the valence electrons relaxed (ΔSCF). Our own script subtracts the reference crystal's result", "program": "VASP 6.6.1, with our DFT code and pydefect 0.10.1 for a charged supercell's images", "known_error": "In our tests on 16 lines of oxides with a gap, 11 shifts were 0.4 to 1.5 eV above the measured ones, by 1.1 on average, and the others, which were Ti's and those of the narrow-gap Bi₂O₂Se, were up to 0.8 below them."}, "notes": ["The hole leaves the supercell charged. The screening part includes a correction of +0.77 eV for its periodic images, with the electrons' permittivity of 2.8 that our DFT code gives in r²SCAN.", "Counted from the valence band's top, as the known error's measurements of such crystals are too, a shift tells as much of that top as of the atom's charge. Counted from the Fermi level, as most spectra are, the line would lie higher by up to that top's real distance from the conduction band. The top is r²SCAN's, whose error differs between kinds of state, so a small shift between two crystals with unlike tops may be the functional's.", "The sites of O are numbered as the structure lists them, and a value without a site is the mean over its atoms.", "A positive shift is a higher binding energy than the reference's. The initial-state part is from the level's depth in the ground state, and the screening part is positive where the hole is screened less well than in the reference. Satellites, vibrations and surfaces are left out.", "The level's depth is from the crystal's own cell, and the screening part from two runs of the supercell with the same settings, with the hole and without. There the hole's atom is a species of its own, and the others may have softer PAW files.", "The reference was calculated at its measured structure.", "The remaining notes are on the crystal's structure and ground state.", "The gap in r²SCAN is typically 20 to 30% too narrow, by our tests."], "values": {"binding_energy_from_the_valence_band_top_eV": 528.4, "binding_energy_shift_eV": -1.6, "initial_state_part_eV": -4.15, "screening_part_eV": 2.56, "binding_energy_from_the_valence_band_top_by_site_eV": {"O1": 528.43, "O2": 528.65, "O3": 528.27}, "binding_energy_shift_by_site_eV": {"O1": -1.57, "O2": -1.35, "O3": -1.73}, "initial_state_part_by_site_eV": {"O1": -4.17, "O2": -3.93, "O3": -4.26}, "screening_part_by_site_eV": {"O1": 2.6, "O2": 2.58, "O3": 2.53}, "counted_from": "the valence band's top", "reference_counted_from": "the Fermi level"}, "structure": {"cell": {"a": 11.206, "b": 6.748, "c": 5.075}, "sites": [["Ca", "4a", 0, 0, 0], ["Ca", "4c", 0.2193, 0.25, 0.4903], ["Si", "4c", 0.4036, 0.25, 0.9272], ["O", "4c", 0.0391, 0.25, 0.7028], ["O", "4c", 0.4073, 0.25, 0.2475], ["O", "8d", 0.1623, 0.5555, 0.297]], "relaxed_in": "r²SCAN", "starting_structure": "a measured one from the Crystallography Open Database"}, "ground_state": {"method": "r²SCAN", "program": "our DFT code", "energy_above_hull_meV_per_atom": 0, "magnetic_order": "none"}, "run_times": {"this_property": ["Our DFT code, r²SCAN DFPT permittivity and Born charges with their ground state (28 atoms, 24 k-points, further k-points of its own for the field's response): 17 s on 16 vCPUs (AMD EPYC).", "pydefect, image-charge correction: 3 s on 4 vCPUs (Intel Xeon).", "Its runs, timed or not, include those on its reference."]}}